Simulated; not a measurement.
{"formula": "Y3CoIn3Ge2", "space_group": "P-62m", "property": "orbital make-up of the electronic states", "method": {"name": "r²SCAN, with Löwdin's projections of the states", "program": "our DFT code", "known_error": "In our tests on 61 crystals, our DFT code and VASP agreed within 0.05 eV on a centre and 1 point on a share nine times in ten, but another choice of orbitals often changes a share by 10 to 60% of itself, and typically moves a centre by 0.1 eV, or by 0.3 for an early metal's d and 0.7 for a metal's p."}, "notes": ["Our DFT code projects the states on free atoms' orbitals, made orthogonal by Löwdin's method, and our own script averages over energy, so counts and shares are approximate.", "A shell's centre is the mean energy of the middle 80% of its filled states, over all its element's atoms, and its marks are the means around their 10% and 90% points. Its count includes its share of the bonds, so a formally empty shell has one too.", "Energies are from the Fermi level, and states are counted down to −12 eV, or −17 for Y 4d, In 5s, In 5p, Ge 4s and Ge 4p. A shell may have gaps between its marks, so its centre is a mean and needn't be a level. Weight in a distant band can pull a mark far out, and the centre too.", "Densities of states are of both spins, and are converged to about 5%, except beside narrow peaks and in dips. Those at the Fermi level are averaged over about 0.1 eV, so beside a steep edge they take in its tail.", "The rest of the states lies in shells that aren't named, such as most elements' outer s, or in no orbital, as between the atoms. Most metals' empty p shells aren't projected on, so their neighbours' counts and shares take in part of that weight.", "The d shell of Y is wide enough to take in part of the neighbours' states, so its weight in the filled states and at the Fermi level can be too high.", "These states are calculated without spin–orbit coupling, which would split In 5p.", "The remaining notes are on the crystal's structure and ground state.", "r²SCAN puts the magnetic metals Cr, Fe and Co too low in energy beside many of their compounds, so one that has been made can seem unstable, most of all where that element is among its competing phases.", "r²SCAN can give a metal moments that are too large, or that the real one lacks, and can choose the wrong order."], "structure": {"cell": {"a": 7.269, "c": 4.234}, "sites": [["Y", "3f", 0.4002, 0, 0], ["Co", "1a", 0, 0, 0], ["In", "3g", 0.7602, 0, 0.5], ["Ge", "2d", "1/3", "2/3", 0.5]], "relaxed_in": "r²SCAN", "starting_structure": "a calculated one from the Alexandria database"}, "values": {"filled_shells": {"Y 4d": {"electrons_per_atom": 2.1, "centre_eV": -2.55, "lower_mark_eV": -7.3, "upper_mark_eV": -0.6}, "Co 3d": {"electrons_per_atom": 7.9, "centre_eV": -1.83, "lower_mark_eV": -3.0, "upper_mark_eV": -0.9}, "In 5s": {"electrons_per_atom": 1.1, "centre_eV": -6.39, "lower_mark_eV": -9.6, "upper_mark_eV": -2.4}, "In 5p": {"electrons_per_atom": 2.2, "centre_eV": -3.5, "lower_mark_eV": -8.4, "upper_mark_eV": -1.1}, "Ge 4s": {"electrons_per_atom": 1.3, "centre_eV": -9.06, "lower_mark_eV": -10.3, "upper_mark_eV": -4.8}, "Ge 4p": {"electrons_per_atom": 3.1, "centre_eV": -2.99, "lower_mark_eV": -6.1, "upper_mark_eV": -1.3}}, "states_at_the_fermi_level_per_eV_per_atom": 0.24, "mean_states_per_eV_per_atom_in_ranges_from_the_fermi_level": {"−1.5 to 0 eV": 0.54, "−0.3 to 0 eV": 0.26, "0 to 0.3 eV": 0.36, "0 to 1.5 eV": 0.59}, "shares_at_the_fermi_level_percent": {"Y 4d": 57, "In 5p": 15, "Co 3d": 14, "Ge 4p": 7, "In 5s": 2, "Ge 4s": 1, "the rest": 4}, "states_at_the_fermi_level_per_eV_per_atom_of_its_element": {"Y 4d": 0.4, "Co 3d": 0.31, "In 5s": 0.014, "In 5p": 0.1, "Ge 4s": 0.009, "Ge 4p": 0.073}}, "ground_state": {"method": "r²SCAN", "program": "our DFT code", "energy_above_hull_meV_per_atom": 28, "magnetic_order": "antiferromagnetic"}, "notes_on_the_results": {"notes": ["Within 1.5 eV of the Fermi level the density of states, per eV and atom and averaged over about 0.1 eV, is highest (1.00) at −1.20 eV. Within 1.5 eV of the Fermi level it is lowest (0.17) at −0.55 eV."]}, "run_times": {"this_property": ["Our DFT code, r²SCAN single point with density of states (18 atoms, 180 k-points, 968-point k-mesh for the density of states, spin-polarised): 1.9 min on 16 vCPUs (AMD EPYC)."]}}